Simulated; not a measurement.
{"formula": "ZrHg3", "space_group": "Pm-3m", "property": "surface energy and work function", "of": {"face": "(1 1 0)", "terminations": ["2 Hg, with ZrHg at 1.56 Å beneath it as cut", "ZrHg, with 2 Hg at 1.56 Å beneath it as cut"]}, "method": {"name": "r²SCAN on a slab", "program": "dft", "known_error": "In our r²SCAN tests, work functions were 0.2 eV too low on average and up to 0.7 (37 faces of 16 crystals), and five elements' mean surface energies within 21% of measurement; compounds' are untested."}, "notes": ["The surface stress is rough: in our test on one face of a metal, it went from 0.8 to 1.9 N/m with the mesh and the thickness.", "The cut breaks 21.8 Hg–Hg (3.12 Å) and 21.8 Zr–Hg (3.12 Å) bonds per nm², for the two new faces together.", "The slab's two sides differ, so its energy and stress are their means, and any pair of numbers is in the order of the terminations.", "The slab is bare and stoichiometric. A learned potential (PET-OMat) chose its cut and starting positions, from which r²SCAN relaxed it, with its middle held. A reconstruction may have been missed, and no other thickness was tried.", "The values leave out spin–orbit coupling."], "caution": "The crystal's structure or ground state is in some doubt; see the notes after the results.", "structure": {"cell": {"a": 4.409}, "sites": [["Zr", "1a", 0, 0, 0], ["Hg", "3c", 0, 0.5, 0.5]], "relaxed_in": "r²SCAN", "starting_structure": "a measured one from the Crystallography Open Database", "slab": {"atoms": 20, "thickness_A": 15.6, "surface_cell": {"a": 4.41, "b": 6.23, "gamma": 90.0}}}, "values": {"mean_surface_energy_J_per_m2": 1.11, "work_function_eV": [4.13, 3.74], "mean_tensile_surface_stress_averaged_over_directions_N_per_m": 0.8, "outer_atoms_move_out_from_slab_middle_A": [{"Hg": -0.06}, {"Hg": 0.17, "Zr": -0.32}]}, "ground_state": {"method": "r²SCAN", "program": "dft", "energy_above_hull_meV_per_atom": 6, "magnetic_order": "none"}, "notes_on_the_results": {"notes": ["Another cut of this face gives 0.99 J/m².", "The remaining notes are on the crystal's structure and ground state.", "Learned potentials relaxed some other structures of this formula and put them higher, and DFT didn't calculate them, so one may still be lower."]}, "run_times": {"this_property": ["The learned potential PET-OMat, first guess at the structure, which DFT may not use (4 atoms): 6 s on 4 vCPUs (AMD EPYC).", "The learned potential PET-OMat, screening and relaxations of candidate slabs, 3 runs (at most 112 atoms): from 25 s (1 face) to 1.9 min (9 faces) on 16 vCPUs (Intel Xeon), summing to 2.7 min.", "r²SCAN relaxation in a fixed cell, 5 runs (cell with vacuum): from 18 s (24 atoms, 36 k-points, 4 steps) to 55 s (20 atoms, 54 k-points, 5 steps) on 16 vCPUs, summing to 3.2 min.", "r²SCAN single point, 5 runs (cell with vacuum): from 14 s (24 atoms, 81 k-points) to 38 s (20 atoms, 117 k-points) on 16 vCPUs (AMD EPYC), summing to 2.2 min.", "r²SCAN single point, 4 runs: from 19 s (4 atoms, 2,535 k-points) to 46 s (4 atoms, 2,457 k-points) on 4 vCPUs (Intel Xeon), summing to 2.3 min.", "Together these used 2.3 vCPU-hours.", "These runs were for 5 cuts of its faces together."]}}